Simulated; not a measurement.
{"formula": "CsVSe3", "space_group": "C222_1", "property": "Bader charges", "method": {"name": "r²SCAN+rVV10, with Bader's analysis of the density", "program": "our DFT code", "known_error": "In our tests on over 100 crystals, our DFT code's and VASP's mean charges of an element differed by 0.01 e in the median, and by about 0.3 e at most, in perchlorates, where our DFT code's match a calculation with all the electrons."}, "notes": ["Sites are numbered by element in the order of the structure's list, and are given only where an element's atoms differ by 0.05 e or more.", "A Bader charge is not an oxidation state: in a salt it's usually smaller, and in an alloy it also counts how the atoms share the space.", "Our own script averages the atoms' charges, and gives any maximum of the density on a bond between two like atoms of a non-metal or metalloid to those atoms.", "Electrons between the atoms, as in an electride, count as an atom's unless the density has a maximum there."], "structure": {"cell": {"a": 7.445, "b": 13.041, "c": 5.745}, "sites": [["Cs", "4b", 0, 0.1755, 0.25], ["V", "4a", 0.5541, 0, 0], ["Se", "4b", 0, 0.6498, 0.25], ["Se", "8c", 0.2371, 0.426, 0.2732]], "relaxed_in": "r²SCAN+rVV10", "starting_structure": "a calculated one from the Open Quantum Materials Database"}, "values": {"mean_charges_e": {"Cs": 0.8, "V": 1.43, "Se": -0.74}, "charges_of_unlike_sites_e": {"Se1": -0.8, "Se2": -0.72}, "mean_basin_volumes_Å3": {"Cs": 34.8, "V": 9.5, "Se": 31.7}}, "ground_state": {"method": "r²SCAN+rVV10", "program": "our DFT code", "energy_above_hull_meV_per_atom": 13, "magnetic_order": "none"}, "run_times": {"this_property": ["Our DFT code, r²SCAN+rVV10 single point with Bader charges (10 atoms, 320 k-points): 27 s on 16 vCPUs (Intel Xeon)."]}}